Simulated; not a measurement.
{"what": "the O 1s XPS line, atom by atom", "series": ["the O 1s line in this stack, by the atom's bonds and depth, with typical atoms of the commonest and the most unlike bondings"], "stack": "Al₂O₃ on As-terminated GaAs(001)", "model": "The clean cell has 242 atoms and is 11.3 × 11.3 Å in the plane. It repeats 19 Å of GaAs and 12 Å of amorphous Al₂O₃, with no vacuum. The cell is a periodic stack of 19 Å of GaAs(001), at its own r²SCAN lattice in the plane, and 12 Å of amorphous Al₂O₃, of about 3.1 g/cm³. The channel's two faces have 12 As–Al and 4 As–H bonds, and 4 As–As between their own atoms. The film has just enough oxygen to close every shell. The learned potentials NEP89 and PET-MAD melted the film and cooled it over about 110 ps, with restraints that kept the faces' chosen bonds, the layers and a small dipole, and kept it from crystallising. It was chosen from several such quenches for a clean gap and a weak field in the channel, in r²SCAN. r²SCAN made and undid 24 defects in it, to let it settle, and relaxed its atoms and its period. A real interface has many local structures, and this is only one model. Its faces' As was allowed to bond to the film's metal but not to O, which sets a large dipole. Eight As atoms there are threefold. In HSE06 the film's bands, and probably its defects' levels with them, lie 1.0 eV lower against the channel than on a cation-terminated (001) face, and the barrier for electrons is 0.4 eV in place of 1.4. Measured barriers are nearer the latter.", "method": "XPS binding energies by ΔSCF in VASP 6.6.1, with plane waves to 420 eV and PAW potentials, in the screened hybrid HSE06, the meta-GGA r²SCAN and the GGA PBEsol, each self-consistent. A binding energy is the total energy with one core electron taken from one atom, less the ground state's, with the atoms held. The valence electrons relax about the hole. The hole is spherical and has no spin, and the other core electrons are frozen, so there are no multiplets, spin–orbit splittings, satellites or widths. The structures were relaxed beforehand in our DFT code's HSE06. The runs have the one k-point (¼, ¼, ¼). The electron leaves the cell, and the hole's periodic images are removed by this study's own solution of Komsa and Pasquarello's model, with the layers' calculated optical permittivities. That leaves a lone hole at its nearest interface, with the thick layer on each side going on for ever, and with any layer of under 8.5 Å between them as it is. No layer has free carriers. The PAW files are Al_GW, As_GW, Ga_d, H and O. VASP's warning from BRMIX comes once, as a charged cell's run starts from neutral atoms' densities, and is harmless there. Where mixing didn't settle, a run went on by direct minimisation, and any error from FEXCP is that first try's.", "known_errors": "Against measurements, this study's HSE06 values (r²SCAN's at metals) were off on average by 0.32 eV (28.4%) in 55 shifts of atoms at interfaces or defects (with the right sign in 50 of the 51 of 0.3 eV or more), 0.33 eV (12.1%) in 16 shifts between layers (with the right sign in 16 of the 16 of 0.3 eV or more) and 0.42 eV (42% of a typical shift of 1 eV) in 38 lines counted from another element's or from a metal's Fermi level. Our marks are 25% with nine right signs in ten for each of the first two groups, and 0.5 eV for the third. By those, the first misses. Without GeO₂'s values, whose miss led us to change Ge's PAW file, the first group was 0.29 eV (26.6%) off, and the first misses. 49 more measured values have no calculated one. A measured peak's assignment to a bonding is itself often inferred, and some were measured on another shell, as Ga's and Ge's 3d. Of the shifts in the first two groups, O's 12 were 0.50 eV (32.1%) off. As a test of the frozen core, HSE06's shifts between gas molecules were set against all-electron ΔSCF in PySCF: O 1s was, on average over 15 shifts, 0.02 eV (1%) off. In r²SCAN, a cell of twice the area moved six shifts in three clean stacks by up to 0.04 eV (4% of a shift of 1 eV), and a 4 × 4 mesh of k-points by up to 0.01. A shift between two layers includes this model's interface dipole. Its error can only be judged from the band offsets, which have the functional's own error too. In our DFT code's HSE06 its barrier for holes from GaAs into amorphous Al₂O₃, as a mean over its interfaces, is 1.01 eV (36%) over the median of 3 laboratories' measurements, which span 0.7 eV.", "notes": ["No value is given where the far atoms' levels don't move as a lone hole would move them, so that its images can't be removed. That is so in PBEsol for O203."], "conventions": "A shift is positive where the binding energy is higher, and counts from a layer's mean line in the clean stack: O 1s from that of the amorphous Al₂O₃. A mean line is that of the layer's regular inner atoms, with their mean initial state and the mean screening of up to three of them. A shift's initial-state part is that of the core's Kohn–Sham level in the ground state, and its final-state part is the rest, which comes from how the hole is screened. Each binding energy is calculated as a difference from the same line in a gas, and put on an absolute scale by the measured O 1s at 539.9 eV in H₂O (as given in Huang, J. Chem. Theory Comput., 20, 7990, 2024). A shift uses no measured value. The valence edge of GaAs is its bulk's, at the layer's middle in the clean stack, in each functional's own bands, and a crystal's includes spin–orbit coupling. Its distance from this cell's last filled level is our DFT code's, with r²SCAN's for PBEsol. A measurement from the Fermi level is higher by that level's height over the edge. An IAO charge is an atom's charge in our DFT code's intrinsic atomic orbitals, in HSE06, without the hole. Atoms keep their numbers in the clean stack. A depth counts from the plane that divides two layers, which an interface's own atoms can lie on either side of. Interface 1 is the upper As-terminated (001) face of GaAs under Al₂O₃. Interface 2 is the lower As-terminated (001) face of GaAs under Al₂O₃.", "mean_lines": [{"line": "O 1s", "layer": "amorphous Al₂O₃", "inner_atoms": 43, "of_which_a_hole_counts_in_the_mean": 3, "shift_eV": "the zero", "O 1s binding energy from the valence edge of GaAs, eV": {"HSE06": 532.16, "r²SCAN": 532.41, "PBEsol": 532.48}, "standard_deviation_of_their_initial_state_shifts_in_PBEsol_eV": 0.49, "slope_of_the_layer's_initial_state_shifts_along_z_in_PBEsol_eV_per_nm": -0.08, "part of the line that is screening by the other layers, in the continuum model, eV": -0.16}], "atoms_with_a_hole": [{"atom": "O126", "place": "1.9 Å into the amorphous Al₂O₃ from interface 1", "bonds_angstrom": {"Al234": 1.712, "Al213": 1.861, "Al152": 1.913}, "bond_angles_degrees": [89, 120, 145], "iao_charge": -0.9, "O 1s shift, eV": {"HSE06": -0.56, "r²SCAN": -0.56, "PBEsol": -0.52}, "parts_of_PBEsol's_shift_eV": {"initial_state": -0.13, "final_state": -0.39}}, {"atom": "O139", "place": "2.6 Å into the amorphous Al₂O₃ from interface 1", "bonds_angstrom": {"Al128": 1.779, "Al210": 1.781, "Al135": 1.933}, "bond_angles_degrees": [91, 131, 135], "iao_charge": -0.9, "O 1s shift, eV": {"HSE06": 0.04, "r²SCAN": 0.02, "PBEsol": 0.04}, "parts_of_PBEsol's_shift_eV": {"initial_state": 0.26, "final_state": -0.22}}, {"atom": "O149", "place": "3.9 Å into the amorphous Al₂O₃ from interface 1", "bonds_angstrom": {"Al165": 1.788, "Al195": 1.818, "Al230": 1.922}, "bond_angles_degrees": [92, 127, 127], "iao_charge": -0.9, "O 1s shift, eV": {"HSE06": -0.58, "r²SCAN": -0.58, "PBEsol": -0.54}, "parts_of_PBEsol's_shift_eV": {"initial_state": -0.4, "final_state": -0.14}}, {"atom": "O228", "place": "4.7 Å into the amorphous Al₂O₃ from interface 1", "bonds_angstrom": {"Al114": 1.657, "Al226": 1.669}, "bond_angles_degrees": [167], "iao_charge": -0.93, "O 1s shift, eV": {"HSE06": -1.08, "r²SCAN": -1.05, "PBEsol": -1.06}, "parts_of_PBEsol's_shift_eV": {"initial_state": -1.04, "final_state": -0.02}}, {"atom": "O166", "place": "5.9 Å into the amorphous Al₂O₃ from interface 1", "bonds_angstrom": {"Al141": 1.717, "Al195": 1.837, "Al182": 1.859}, "bond_angles_degrees": [100, 124, 136], "iao_charge": -0.9, "O 1s shift, eV": {"HSE06": -0.02, "r²SCAN": -0.02, "PBEsol": -0.01}, "parts_of_PBEsol's_shift_eV": {"initial_state": -0.07, "final_state": 0.06}}, {"atom": "O203", "place": "6.0 Å into the amorphous Al₂O₃ from interface 2", "bonds_angstrom": {"Al124": 1.749, "Al141": 1.799, "Al174": 1.894}, "bond_angles_degrees": [98, 125, 131], "iao_charge": -0.89, "O 1s shift, eV": {"HSE06": 0.6, "r²SCAN": 0.59}}, {"atom": "O200", "place": "3.7 Å into the amorphous Al₂O₃ from interface 2", "bonds_angstrom": {"Al171": 1.688, "Al179": 1.715}, "bond_angles_degrees": [122], "iao_charge": -0.95, "O 1s shift, eV": {"HSE06": -1.76, "r²SCAN": -1.75, "PBEsol": -1.7}, "parts_of_PBEsol's_shift_eV": {"initial_state": -1.58, "final_state": -0.12}}], "agreement_of_the_functionals_on_those_shifts": {"margin": 0.1, "all methods": {"on_each_atom's_sign": {"agree": 5, "disagree": 0, "too_close_to_tell": 2}, "on_each_pair's_order": {"agree": 19, "disagree": 0, "too_close_to_tell": 2}}, "r²SCAN against HSE06": {"on_each_atom's_sign": {"agree": 5, "disagree": 0, "too_close_to_tell": 2}, "on_each_pair's_order": {"agree": 19, "disagree": 0, "too_close_to_tell": 2}, "mean_difference": 0.00143, "mean_absolute_difference_as_percent_of_the_mean_size": 1.5, "mean_absolute_difference_in_changes_between_atoms_as_percent_of_their_mean_size": 1.9}, "PBEsol against HSE06": {"on_each_atom's_sign": {"agree": 4, "disagree": 0, "too_close_to_tell": 2}, "on_each_pair's_order": {"agree": 13, "disagree": 0, "too_close_to_tell": 2}, "mean_difference": 0.0283, "mean_absolute_difference_as_percent_of_the_mean_size": 4.2, "mean_absolute_difference_in_changes_between_atoms_as_percent_of_their_mean_size": 3.4}}, "PBEsol's initial-state shifts of all the O atoms, with no hole": [{"layer": "amorphous Al₂O₃", "bonded_to": "two Al", "atoms": 2, "mean_eV": -1.31, "range_eV": [-1.58, -1.04]}, {"layer": "amorphous Al₂O₃", "bonded_to": "three Al", "atoms": 72, "mean_eV": 0.09, "range_eV": [-1.17, 1.03]}, {"layer": "amorphous Al₂O₃", "bonded_to": "four Al", "atoms": 4, "mean_eV": 0.36, "range_eV": [0.18, 0.55]}], "median minutes for one hole on 32 CPUs, with each functional starting from the last one's orbitals": {"PBEsol": 5.4, "r²SCAN": 7.0, "HSE06": 34.5}, "run_times": ["single points of the ground state in VASP, in PBEsol, then r²SCAN, then HSE06 (242 atoms): 5,485 s on 32 vCPUs (AMD EPYC).", "single points with a core hole in VASP, in PBEsol, then r²SCAN, then HSE06, 7 runs (242 atoms): 2,207 to 3,822 s each on 32 vCPUs (AMD EPYC)."]}